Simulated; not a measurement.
{"formula": "Ba2Ca3Ag2", "space_group": "C2/m", "property": "orbital make-up of the electronic states", "method": {"name": "r²SCAN, with Löwdin's projections of the states", "program": "our DFT code", "known_error": "In our tests on 61 crystals, our DFT code and VASP agreed within 0.05 eV on a centre and 1 point on a share nine times in ten, but another choice of orbitals often changes a share by 10 to 60% of itself, and typically moves a centre by 0.1 eV, or by 0.3 for an early metal's d and 0.7 for a metal's p."}, "notes": ["Our DFT code projects the states on free atoms' orbitals, made orthogonal by Löwdin's method, and our own script averages over energy, so counts and shares are approximate.", "A shell's centre is the mean energy of the middle 80% of its filled states, over all its element's atoms, and its marks are the means around their 10% and 90% points. Its count includes its share of the bonds, so a formally empty shell has one too.", "Energies are from the Fermi level, and states are counted down to −12 eV, or −17 for Ba 5p. A shell may have gaps between its marks, so its centre is a mean and needn't be a level. Weight in a distant band can pull a mark far out, and the centre too.", "Densities of states are of both spins, and are converged to about 5%, except beside narrow peaks and in dips. Those at the Fermi level are averaged over about 0.1 eV, so beside a steep edge they take in its tail.", "The rest of the states lies in shells that aren't named, such as most elements' outer s, or in no orbital, as between the atoms. Most metals' empty p shells aren't projected on, so their neighbours' counts and shares take in part of that weight.", "The empty d shells of Ba and Ca are projected on for the shares, and not for the counts.", "The d shells of Ba and Ca are wide enough to take in part of the neighbours' states, so their weight at the Fermi level can be too high.", "These states are calculated without spin–orbit coupling, which would split Ba 5p."], "caution": "The crystal's structure or ground state is in some doubt; see the notes after the results.", "values": {"filled_shells": {"Ba 5p": {"electrons_per_atom": 6.0, "centre_eV": -14.44, "lower_mark_eV": -14.6, "upper_mark_eV": -14.3}, "Ag 4d": {"electrons_per_atom": 9.9, "centre_eV": -4.97, "lower_mark_eV": -5.1, "upper_mark_eV": -4.9}}, "states_at_the_fermi_level_per_eV_per_atom": 0.74, "mean_states_per_eV_per_atom_in_ranges_from_the_fermi_level": {"−1.5 to 0 eV": 0.62, "−0.3 to 0 eV": 0.74, "0 to 0.3 eV": 0.83, "0 to 1.5 eV": 1.25}, "shares_at_the_fermi_level_percent": {"Ba 5d": 39, "Ca 3d": 28, "Ag 4d": 1, "the rest": 32}, "states_at_the_fermi_level_per_eV_per_atom_of_its_element": {"Ba 5d": 1.01, "Ca 3d": 0.48, "Ag 4d": 0.023}}, "structure": {"cell": {"a": 13.357, "b": 4.487, "c": 10.159, "beta": 116.75}, "sites": [["Ba", "4i", 0.345, 0, 0.208], ["Ca", "2a", 0, 0, 0], ["Ca", "4i", 0.1272, 0, 0.4317], ["Ag", "4i", 0.3471, 0, 0.7666]], "relaxed_in": "r²SCAN", "starting_structure": "a calculated one from the Alexandria database"}, "ground_state": {"method": "r²SCAN", "program": "our DFT code", "energy_above_hull_meV_per_atom": 31, "magnetic_order": "ferromagnetic", "kind_of_order_is_decided_in_this_method": false}, "notes_on_the_results": {"notes": ["Within 1.5 eV of the Fermi level the density of states, per eV and atom and averaged over about 0.1 eV, is highest (1.61) at +0.60 eV. Within 1.5 eV of the Fermi level it is lowest (0.53) at −0.80 eV.", "The remaining notes are on the crystal's structure and ground state.", "The magnetic order is undecided, since a rougher run with opposed spins, which are slight within the atomic spheres, ended near or below parallel spins and wasn't followed up. DFT often gives a metal weak moments that the real one lacks, so this one's may not be real."]}, "run_times": {"this_property": ["Our DFT code, r²SCAN single point with density of states, 4 runs (7 atoms, 16×16×16 k-mesh for the density of states, spin-polarised): from 9.7 min (9×9×9 k-mesh) to 16 min (13×13×13 k-mesh) on 16 vCPUs (AMD EPYC), summing to 51 min.", "Our DFT code, r²SCAN single point with density of states, 2 runs (7 atoms, 13×13×13 k-mesh, 16×16×16 k-mesh for the density of states, spin-polarised): 12 to 17 min each on 32 vCPUs (Intel Xeon).", "Together these used 29 vCPU-hours.", "Of these, the runs added for the analysis of the shells (methods run: r²SCAN) used 16 vCPU-hours.", "Of these, the runs added for the analysis of the Fermi level (methods run: r²SCAN) used 13 vCPU-hours.", "A calculation may also rest on runs that weren't added for it."]}}